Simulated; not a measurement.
{"material": "amorphous Sb₄₈Te₃₅Se₁₇", "nominal_atomic_percent": {"Sb": 48.0, "Se": 17.0, "Te": 35.0}, "how_its_cells_were_made": "A learned potential (a NEP) cooled 6 melts of about 100 atoms (starting temperature 1200 K) at 0.7 to 2.1 K/ps, under 0.3 GPa, and another, PET-MAD, annealed them. VASP, in r²SCAN+rVV10 without spin, then relaxed each glass's atoms and volume at 0 K. The melts were cooled under a load, which was chosen to bring six trial glasses near their measured densities. So fast a quench leaves more disorder than a real glass has, and the composition may really crystallise or unmix.", "remarks": ["Some of these results are doubtful; see the notes after them."], "cell": "Number 1 of 5. One cell's values scatter about the glass's.", "atoms_in_the_cell": {"Sb": 48, "Se": 17, "Te": 35}, "structure": {"method": "A learned potential's quench, last relaxed in r²SCAN+rVV10 by our DFT code.", "cubic_cell_side_angstrom": 14.931, "positions_angstrom": {"Sb": [[7.93, 14.25, 8.12], [9.74, 14.92, 13.61], [1.74, 11.58, 10.66], [0.12, 4.74, 11.18], [5.73, 1.67, 14.59], [2.51, 6.28, 4.46], [13.69, 3.81, 2.25], [8.95, 2.39, 6.43], [14.74, 10.39, 0.36], [8.92, 7.56, 14.17], [11.86, 4.99, 6.61], [11.14, 13.13, 9.78], [0.71, 4.56, 8.41], [13.48, 6.73, 8.38], [9.66, 1.36, 1.33], [1.43, 1.33, 4.48], [1.58, 2.11, 13.99], [10.5, 4.24, 13.54], [7.02, 11.48, 9.87], [10.23, 5.47, 2.87], [12.61, 0.29, 13.9], [4.73, 4.99, 8.2], [10.76, 11.71, 13.9], [2.44, 10.7, 3.67], [0.67, 14.34, 8.09], [9.63, 7.29, 10.14], [6.95, 6.31, 6.76], [11.23, 11.55, 5.88], [7.31, 9.8, 13.39], [5.78, 7.95, 11.63], [3.19, 3.61, 12.06], [4.16, 9.7, 5.84], [1.69, 7.16, 11.45], [11.85, 2.36, 9.9], [5.98, 11.68, 4.74], [7.66, 7.48, 1.87], [13.02, 8.78, 12.08], [13.68, 7.8, 3.93], [4.77, 14.51, 11.39], [5.0, 0.41, 6.32], [11.24, 14.38, 4.87], [4.24, 5.7, 13.82], [2.78, 4.1, 2.5], [2.98, 13.08, 14.67], [5.57, 11.45, 1.87], [0.21, 10.99, 5.59], [5.04, 2.62, 4.36], [9.42, 9.59, 2.75]], "Se": [[11.01, 6.98, 5.04], [3.48, 4.15, 5.99], [5.23, 2.23, 11.34], [5.78, 12.72, 7.89], [14.77, 7.68, 13.58], [6.7, 5.76, 12.83], [12.62, 5.79, 10.75], [0.02, 8.38, 6.16], [3.36, 1.25, 0.75], [12.57, 2.83, 14.43], [10.77, 0.46, 8.36], [9.47, 11.89, 8.13], [8.78, 3.94, 0.47], [7.68, 13.86, 10.78], [7.15, 8.03, 9.39], [2.21, 14.46, 12.49], [6.01, 14.16, 13.67]], "Te": [[2.19, 10.45, 13.71], [4.47, 11.13, 11.42], [9.28, 2.2, 11.94], [8.38, 14.83, 5.03], [11.31, 13.85, 2.11], [13.54, 0.53, 11.23], [3.48, 14.38, 3.95], [8.33, 11.89, 1.53], [13.03, 10.79, 3.51], [9.56, 4.9, 8.39], [0.64, 12.92, 1.37], [3.11, 7.21, 8.6], [14.7, 4.96, 4.74], [6.82, 2.14, 8.31], [2.32, 11.96, 7.84], [11.33, 2.94, 3.8], [5.33, 7.46, 4.53], [1.13, 4.84, 0.3], [14.88, 1.19, 2.1], [2.89, 1.26, 7.99], [0.24, 9.12, 9.95], [5.26, 4.69, 1.32], [11.28, 9.1, 0.01], [13.84, 2.44, 7.78], [9.63, 10.5, 11.62], [11.16, 8.73, 8.44], [13.19, 12.06, 8.13], [1.35, 8.41, 2.42], [14.65, 14.23, 5.44], [6.92, 0.67, 2.05], [12.27, 6.29, 1.13], [13.43, 11.65, 12.84], [8.25, 10.09, 5.32], [5.34, 8.83, 0.87], [7.42, 4.22, 4.75]]}}, "density": {"method": "The volume that VASP's r²SCAN+rVV10 gave after the learned potential's quench.", "known_error": "It was about 4% under the measured density in 32 chalcogenide glasses and films.", "g_per_cm3": 5.81}, "thermal_conductivity": {"method": "Calculated by the harmonic theory of Allen and Feldman, in r²SCAN+rVV10 without spin, by our plane-wave PAW DFT code. That relaxed the cell's atoms again at its volume, to 0.003 eV/Å, and found its force constants by perturbation theory, at 300 eV and Γ. They were interpolated to 4×4×4 wavevectors. The long-ranged forces of the Born charges are left out in this cell, where the filled and empty levels at that k-point, which may be a defect's, lie within 0.5 eV, and the levels there are smeared by 0.05 eV. A mode's diffusivity sums its couplings to the others by the heat flux, and we gave that sum's delta function a Gaussian's standard deviation of 0.29 meV, which is four spacings of the lower half of the modes. The modes have Bose–Einstein statistics, and the structure is frozen at every temperature. Anharmonicity, the long free paths of sound waves, any electrons' heat and a film's interfaces are left out.", "known_error": "It usually reads low, and it failed its check on changes. For about 35 chalcogenide glasses and films at room temperature, it gave a median of about 0.75 of the measured value, and 0.6 to 1.15 for eight in ten. Most bulk selenides read about 0.7, as did Ge₂Sb₂Te₅, the best-measured film, while one laboratory's films and two Te-rich glasses mostly read high. It followed the changes among bulk Ge–Ga–Se glasses, but among like tellurides it did worse than assuming none. Other temperatures are unchecked, and many such glasses soften or crystallise below 600 K.", "cautions": ["Some of these results are doubtful; see the notes after them."], "at_300_k_w_per_m_k": 0.172, "along_x_y_and_z_at_300_k_w_per_m_k": [0.185, 0.172, 0.158], "by_temperature_w_per_m_k": {"100 K": 0.16, "150 K": 0.167, "200 K": 0.17, "250 K": 0.171, "300 K": 0.172, "400 K": 0.172, "500 K": 0.173, "600 K": 0.173}, "notes_on_the_results": {"cautions": ["In this cell, some interpolated modes away from Γ are imaginary, and are left out."]}}, "notes_on_the_results": {"remarks": ["3 of the 6 melts showed Bragg peaks at first, and ended amorphous only when cooled again, faster.", "1 of the 6 melts ended with crystallites or stacked layers, and is left out."]}, "run_times": ["r²SCAN+rVV10 relaxation, perturbation theory and Allen–Feldman sums in our DFT code (100 atoms): 3,296 s on 16 vCPUs (AMD EPYC)."]}